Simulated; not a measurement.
{"molecule": "Mg(SH)2", "what": "The cross section and rate for the ionisation of bis(sulfanyl)magnesium by electrons, with its polarisability, in the gas", "formula": "H2MgS2", "ligands": {"SH": "sulfanyl"}, "about": "Each species is calculated as one molecule in vacuum, in its lowest form found. Molecules are chosen to fill series, and some have never been made.", "series": ["The ions of M(SH)2, in the gas", "The ions of Mg(SH)X, in the gas", "The ions of MgX2, in the gas", "The ions of MgCp₂₋ₙ(SH)ₙ, in the gas", "The ions of MgCl₂₋ₙ(SH)ₙ, in the gas"], "method": {"structure": "The lowest form found of the neutral, a singlet, from starts that the learned potential OrbMol-v2 proposed. It was relaxed in ωB97X-D3(BJ), in PySCF.", "cross_section": "The binary-encounter-Bethe (BEB) model of Kim and Rudd (Phys. Rev. A 50, 3954), a formula with no fitted constant, on the binding and kinetic energies of Hartree–Fock orbitals from PySCF 2.15.1. Those are in def2-TZVP. The level with the largest share (96%) of the orbital that ωB97X-D3(BJ)'s ion lacks is moved to ωB97M-V's vertical ionisation energy, as is any that lies above that, and the others keep Hartree–Fock's energies, which are often too deep. The rates depend strongly on those levels, so they're rougher than the peak. It's the total over all the ions that a collision gives, but leaves out excitation followed by autoionisation. Orbitals of like energies are listed together. Atoms beyond Ne have that basis uncontracted, and SBKJC core potentials, after Huo and Kim (Chem. Phys. Lett. 319, 576). Ionisation from those cores is left out.", "on_G₀W₀'s_levels": "The same sum, on ωB97X-D3(BJ)'s orbitals in that basis, with their binding energies from PySCF's G₀W₀ (density-fitted, by analytic continuation), and with no level moved. Each estimates a band of the photoelectron spectrum, without spin–orbit coupling, though beyond about 20 eV a real band often breaks up into satellites. Levels that DFT puts deeper than 40 eV only keep DFT's energies, and are marked so. A level's make-up is Löwdin's, in the free atoms' orbitals.", "dipole_and_polarisability": "ωB97M-V without its VV10 term, in PySCF, with all electrons in x2c-TZVPPall and diffuse functions. The polarisability is the electronic part alone, from the dipole in small static fields."}, "checks_against_measurements": ["On 13 measured peak cross sections of main-group molecules (etchants, CO2 and halides of Si, Ga, Ge and Sn), BEB on Hartree–Fock's levels is off by a mean of 1.54 Å² (20.6%), and it misses the limits that were set beforehand (20% in values, 50% in their differences, and 85% of those with the right sign). Its mean signed error is -9.8%, and its largest is 3.71 Å². Its differences between related molecules are 38% off, and 10 of the 11 that are clearly not zero have the right sign. On those 13, BEB on G₀W₀'s levels is off by 22.7%, and misses the limits too. On 7 more (alcohols, oxides of nitrogen and C2H2), which are too few to judge, the two are off by 12.5% and 20.6%, or 16.1% and 19.5% with a rough value for SiMe4.", "The rates, and the cross sections away from the peak, aren't checked.", "On 240 measured photoelectron bands up to 20 eV, of 50 small closed-shell molecules with no metal (matched in order), G₀W₀ is off by a mean of 0.24 eV (1.6%) and at most 1.0 eV, which passes the limit of 3% that was set beforehand. On 58 measured first bands of closed shells, many with heavy atoms, G₀W₀ is off by a mean of 0.15 eV (1.3%) and at most 0.5 eV, which passes the limit of 3% that was set beforehand. Radicals' aren't checked.", "On 16 measured polarisabilities (of hydrides, halides, three metallocenes and OsO4), ωB97M-V is off by a mean of 0.31 Å³ (3.6%), which passes the limit of 6% that was set beforehand, as do its trends. It had no case like this one, so this counts as unchecked."], "vertical_ionisation_energy_eV": {"ωB97M-V": 9.69, "PBE0-D3(BJ)": 9.19, "r²SCAN-D4": 8.98, "B2GP-PLYP-D3(BJ)": 9.61, "CCSD(T)": 9.71}, "Hartree–Fock_orbitals_[binding_eV,kinetic_eV,electrons]": [[10.0, 16.6, 4, "moved to the ionisation energy"], [10.7, 17.5, 2], [11.6, 15.2, 2], [14.4, 17.7, 4], [25.3, 11.6, 4]], "BEB_cross_section_Å²": {"10 eV": 0.122, "12 eV": 1.19, "15 eV": 3.2, "20 eV": 6.16, "30 eV": 9.36, "50 eV": 11.2, "70 eV": 11.1, "100 eV": 10.1, "200 eV": 7.39, "500 eV": 4.05, "1000 eV": 2.39}, "its_peak": {"eV": 56, "Å²": 11.3}, "BEB_rate_coefficient_for_Maxwellian_electrons_m³_per_s": {"kT = 2 eV": {"value": 5.6e-16, "with_the_methods'_highest_and_lowest_ionisation_energies": [5.6e-16, 8e-16]}, "kT = 3 eV": {"value": 4.1e-15, "with_the_methods'_highest_and_lowest_ionisation_energies": [4e-15, 5.2e-15]}, "kT = 5 eV": {"value": 2.3e-14, "with_the_methods'_highest_and_lowest_ionisation_energies": [2.3e-14, 2.7e-14]}, "kT = 10 eV": {"value": 9.9e-14, "with_the_methods'_highest_and_lowest_ionisation_energies": [9.9e-14, 1.1e-13]}}, "on_G₀W₀'s_levels": {"G₀W₀_levels_[binding_eV,kinetic_eV,electrons,make-up]": [[9.8, 16.7, 4, "98% S 3p"], [10.4, 17.7, 2, "97% S 3p"], [11.3, 15.1, 2, "81% S 3p"], [13.8, 17.8, 4, "60% S 3p, 25% H 1s"], [21.8, 11.7, 4, "74% S 3s"]], "BEB_cross_section_Å²": {"10 eV": 0.0887, "12 eV": 1.24, "15 eV": 3.36, "20 eV": 6.4, "30 eV": 9.88, "50 eV": 11.8, "70 eV": 11.6, "100 eV": 10.6, "200 eV": 7.71, "500 eV": 4.22, "1000 eV": 2.48}, "its_peak": {"eV": 56, "Å²": 11.8}, "BEB_rate_coefficient_for_Maxwellian_electrons_m³_per_s": {"kT = 2 eV": 5.8e-16, "kT = 3 eV": 4.2e-15, "kT = 5 eV": 2.4e-14, "kT = 10 eV": 1e-13}, "agreement": "Its first level, at 9.75 eV, is 1% above ωB97M-V's vertical ionisation energy. Its peak is 5% above that on Hartree–Fock's levels, and its rate at kT = 3 eV is 4% above theirs."}, "in_ωB97M-V": {"dipole_moment_D": 0.68, "mean_polarisability_Å³": 10.7}, "atoms_in_ωB97X-D3(BJ)_Å": "Mg 0.000 0.000 0.000; S -0.956 -2.058 -0.158; H 0.215 -2.694 0.002; S 0.947 2.063 0.144; H 0.626 2.199 1.439", "run_times": ["ωB97X-D3(BJ) relaxations of a neutral species, with its vibrations, and its single points in four functionals and with spin–orbit coupling, and its ions at that structure, its Hartree–Fock orbitals and its dipole in small fields, in PySCF (5 atoms): 94 s on 4 vCPUs (AMD EPYC).", "ωB97X-D3(BJ) single points of a neutral and its cation, with the neutral's Hartree–Fock orbitals and G0W0 levels, in PySCF (5 atoms): 24 s on 4 vCPUs (AMD EPYC)."]}